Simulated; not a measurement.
{"title": "Selective deposition: H₂ [hydrogen] on what Ru(EtCp)₂ [bis(ethylcyclopentadienyl)ruthenium] leaves on β-Si₃N₄(0001) with 6.0 OH and 6.0 NH per nm²", "notation": "A star marks what is bound to the surface. EtCp is ethylcyclopentadienyl. Where an atom is called the face's, it may be the fragment's.", "series": [{"series": "Selective deposition: H₂ [hydrogen] on what Ru(EtCp)₂ [bis(ethylcyclopentadienyl)ruthenium] leaves on each surface", "what_changes": "the surface"}, {"series": "Selective deposition: H₂ [hydrogen] on what each precursor leaves on β-Si₃N₄(0001) with 6.0 OH and 6.0 NH per nm²", "what_changes": "the precursor"}, {"series": "Selective deposition: each co-reactant on what Ru(EtCp)₂ [bis(ethylcyclopentadienyl)ruthenium] leaves on β-Si₃N₄(0001) with 6.0 OH and 6.0 NH per nm²", "what_changes": "the co-reactant"}], "method": {"slab": "The slab was cut from the bulk crystal, with five atomic planes. Its lowest layers are held at the bulk's places, and their cut bonds are capped with H. Its top was annealed with the learned potential PET-MAD-S 1.6, and r²SCAN+rVV10 then chose among several forms. It carries the product of the fastest first reaction that was found, O–H* + Ru(EtCp)₂ → O–Ru(EtCp)* + EtCpH. For this record DFT relaxed all but the 60 held atoms of the slab's 166 (RuSi₄₅C₇H₄₄N₆₀O₉), in a periodic cell of 13.16 by 13.16 Å at 120° (1.50 nm²) that is 27.5 Å high.", "dft": "Plane-wave PAW DFT, with a cutoff of 540 eV (around which the plane waves fade out), the Γ point alone, Gaussian smearing of 0.01 eV and a dipole correction. Each gas is one molecule in a box, at the same cutoff. Structures were converged on r²SCAN+rVV10's own forces, to 0.03 eV/Å unless a doubt says otherwise, by our optimiser, in which a learned potential only chooses the next point. Each energy is then a single point with a search for lower electronic states, magnetic ones included. The values in HSE06-D3(BJ), optB88-vdW, rev-vdW-DF2 and ωB97M-V are such single points on r²SCAN+rVV10's structures, and not those methods' own minima or saddles.", "search_for_poses": "The bound state is the lowest unreacted one that the searches for reactions met, so only places near the reacting sites were tried.", "search_for_reactions": "The sorts of reaction were chosen by rule, from the molecule's groups and the face's sites. Each was searched with the potential PET-MAD (PET-MAD-S 1.6, learned from r²SCAN without spin), with D3(BJ) added, from many docked starts at a few sites of each kind, by climbing from half-made bonds and by driving them. A second search with a learned potential proposed further paths. DFT followed the likeliest paths of the likeliest sorts, going by their tops and by how firmly their products are held. A product is its own path's, where one was joined, and a lower one may lie at another site. A saddle has a negative curvature in DFT, and was followed down on both sides. No barrier was searched for between the gas, the bound state and a path's own start. A lower path, or another reaction altogether, may exist.", "warnings": "The optimiser's points go through the program's interface for dynamics, which can warn of a trajectory's energy whenever the search jumps to an unrelated structure. A real change of electronic state at a given structure shows against its single point, and is then listed as a doubt.", "states": "All of these are r²SCAN+rVV10's, unless a key names another method. An atom's number is its place in the cell, and a bonded neighbour is any atom within about 1.3 times the sum of the covalent radii, which at a saddle can be a mere contact. Energies count from the surface before the step, with any arriving gas far away. An imaginary wavenumber is from DFT's curvature along a direction that the optimiser's model gave, so its size is a lower limit. Atoms' moments are Hirshfeld's. A slab's gap and edges are those of the whole thin slab at its k-points, surface states and underside included, so they aren't the material's own. Where a molecule has no bound empty level, its LUMO is a state of its box. The dipole is the whole cell's, and is positive where its positive end is on top. Lists of vibrations hold the other atoms still, and so can give a smaller imaginary one. Positions are those of the molecule and the atoms that hold it, with the vacuum along +z."}, "known_errors": ["This method's transition states missed our check against measurements: r²SCAN+rVV10 put 18 of 19, mostly of small molecules on silicon and metals, lower against the gas than experiments do, and was off by 0.38 eV on average (76% of their mean size, or 3.7 decades in a rate at 250 °C), and rev-vdW-DF2 by 0.30 eV (59%). A second check judged r²SCAN+rVV10's mean errors by pass marks that we fixed beforehand. Its measurements are mostly of small molecules, and its desorptions mostly of weakly bound ones, near 200 K. The 55 free-energy barriers to desorption from metals were 22% off, mostly too high, which passes, but is no better than guessing one value for all (rev-vdW-DF2 was 30% off, mostly too low, and misses). Without Au and Ag r²SCAN+rVV10's error is 32%, which would miss. The 31 on bare oxides and graphite were 18% off, which passes (rev-vdW-DF2 was 29% off, and misses). The 20 prefactors of desorption were 1.5 decades off, mostly too high, which only just passes, but is no better than guessing one value for all. The 16 free-energy barriers to a first reaction on metals were 26% off, mostly too low, which misses (rev-vdW-DF2 was 26% off, mostly too low, and misses). The 14 free-energy barriers to a layer's decomposition on metals were 51% off, mostly too high, which misses, and is no better than guessing one value for all (rev-vdW-DF2 was 50% off, and misses). The worst was four times too high, in a perfect layer that left its fragments no free site, and 3 more layers gave no value. The 10 chances that a precursor reacts at a collision were 4.2 decades off, too high in 8, which misses, and is no better than guessing one value for all (rev-vdW-DF2 was 4.0 decades off, too high in 8, and misses). About half of those references are our estimates from the dose that saturates a face, whereas the calculation is for its best site. The 12 chances that H₂ or CH₄ reacts at a collision with a metal were 1.6 decades off, too high in 12, which passes (rev-vdW-DF2 was 1.0 decades off, too high in 10, and passes). The 43 full layers' densities were 27% off, which misses. On metals the outcome was right for 42 of 43 molecules that react on heating, and 18 of 27 that leave whole, which misses. Another 5 of its slowest cases hadn't ended. No rate was checked for a precursor of Mo, Ru or Hf, on a native oxide, or for any precursor on a layer.", "In r²SCAN+rVV10, 39 bound states moved by 0.02 eV on average (1% of the binding), and by 0.2 eV at most. The tops of 34 fastest reactions moved by 0.11 eV (11% of the barrier): four were lower by 0.1 to 0.5 eV, and three were higher, the worst by 0.8 and 1.2 eV. Once a slower reaction's top fell by 0.5 eV, which made it the fastest. Both searches share their potentials and their rules for sites, so they can miss the same path.", "Outside the rates, energies are electronic ones, extrapolated to no smearing, with no zero-point, thermal or entropy terms and no spin–orbit coupling. They hold for this slab and coverage, and the slab's size wasn't varied for this case.", "The face is one ideal slab, without steps, defects or impurities other than any that its description names, and it carries one such molecule in each cell.", "These are calculated steps on ideal slabs, and no forecast of whether or where a film grows, even where the methods agree. A rule that we built on such steps called 22 of 50 published cases of selective deposition rightly (44%), where always saying “no selectivity” gets 25.", "The hydroxylated Si₃N₄ slab isn't in its lowest form. The values here count from the slab as it was prepared, unless they say otherwise."], "doubts": ["The fragment is taken as given. By r²SCAN+rVV10 at 250 °C and 10 Pa it forms at 10^-14.3 s⁻¹ for each site. That first reaction has doubts of its own.", "Some of these results are doubtful; see the notes after them."], "binding": {"value": {"quantity": "adsorption energy, which is negative where it binds. With its sign turned it's the barrier to desorption, if none lies in the way of adsorption", "eV": {"r²SCAN+rVV10": -0.45, "HSE06-D3(BJ)": -0.47, "optB88-vdW": -0.42, "rev-vdW-DF2": -0.41, "ωB97M-V": -0.41}, "agreement": "The slab's 5 methods with dispersion agree on the sign, and span 0.06 eV, or 13% of r²SCAN+rVV10's value."}, "held_by": "2 bonds between its H and the face's Ru", "shortest_distances_Å": {"its H to the face's Ru": 1.74}, "its_most_stretched_bond": "H–H, by 14%", "states": {"the surface alone": {"bonded_neighbours_Å": {"Ru150": "O141 2.05, C157 2.09, C152 2.10, C151 2.10, C156 2.12, C155 2.14, N96 2.40"}, "bader_charges_e": {"Ru150": 0.76}, "gap_eV": {"r²SCAN+rVV10": 2.28, "HSE06-D3(BJ)": 3.59}, "band_edges_from_the_vacuum_eV": {"r²SCAN+rVV10": {"highest_filled": -4.88, "lowest_empty": -2.6}, "HSE06-D3(BJ)": {"highest_filled": -5.69, "lowest_empty": -2.1}}, "dipole_e_Å": -0.83}, "the free molecule": {"bonded_neighbours_Å": {"H167": "H168 0.74", "H168": "H167 0.74"}, "bader_charges_e": {"H167": 0.0, "H168": 0.0}, "homo_lumo_gap_eV": {"r²SCAN+rVV10": 10.91, "HSE06-D3(BJ)": 11.49}}, "the bound molecule": {"bonded_neighbours_Å": {"Ru150": "H167 1.74, H168 1.82, O141 2.02, C157 2.12, C152 2.12, C155 2.13, C156 2.13, C151 2.16", "H167": "H168 0.84, Ru150 1.74", "H168": "H167 0.84, Ru150 1.82"}, "bader_charges_e": {"Ru150": 0.78, "H167": 0.02, "H168": -0.04, "sum over the atoms from the gas": -0.03}, "gap_eV": {"r²SCAN+rVV10": 2.35, "HSE06-D3(BJ)": 3.58}, "dipole_e_Å": -0.31}}, "vibrations": {"method": "r²SCAN+rVV10, harmonic, with imaginary wavenumbers written as negative", "moving_atoms": "H2", "zero_point_energy_less_the_reactants_eV": 0.14, "wavenumbers_per_cm": [3013, 1623, 958, 545, 392, 214]}, "positions_Å": "Ru150 -2.17 8.50 16.27; H167 -0.78 9.38 16.85; H168 -0.69 9.54 16.03"}, "notes_on_the_binding": ["CCSD(T) on a cluster gave no energy for the surface alone. Its T₁ diagnostic of 0.025 is too large for one reference to be trusted."], "reactions": [{"sort": "scission of its H–H bond across the fragment's bond to the face", "equation": "Ru(EtCp)* + H₂ → RuH(EtCp)* + H*, with that H on an atom that held the fragment", "reacting_bonds": {"where_the_path's_search_began": "with its hydrogen going to an O atom bonded to one Ru and one Si", "bonds_to_form": ["H168–O141", "Ru150–H167"], "bonds_to_break": ["H167–H168"], "bonds_free_to_break_or_stay": ["Ru150–O141"]}, "outcome": "One saddle was found on the path.", "clusters": "A value “on a cluster” is the slab's in ωB97M-V, plus the named method's less ωB97M-V's on C5H15NORuSi3, which is cut from each structure around the reacting atoms, with H on its 9 cut bonds. A gas is its own cluster. Those runs are the DFT code's, all-electron and scalar-relativistic, with the functionals in x2c-TZVPPall with added diffuse functions, and with no counterpoise correction. CCSD(T) is on restricted Hartree–Fock orbitals, with a frozen core and frozen natural orbitals, in x2c-TZVPPall, and MP2 adds the step to x2c-QZVPPall with diffuse functions, without extrapolating. Whatever the cluster leaves out, such as most of a molecule's binding by dispersion, stays the hybrid's. As a test of the cut, the change from r²SCAN+rVV10 to ωB97M-V in the barrier differs by 0.01 eV between cluster and slab, or 1% of that value.", "values": [{"quantity": "barrier, from the bound molecule to the highest saddle", "eV": {"r²SCAN+rVV10": 0.98, "HSE06-D3(BJ)": 1.02, "optB88-vdW": 1.06, "rev-vdW-DF2": 1.03, "ωB97M-V": 1.02}, "agreement": "The slab's 5 methods with dispersion span 0.08 eV, or 8% of r²SCAN+rVV10's value."}, {"quantity": "energy of the highest saddle, from the reactants apart", "eV": {"r²SCAN+rVV10": 0.54, "HSE06-D3(BJ)": 0.54, "optB88-vdW": 0.64, "rev-vdW-DF2": 0.62, "ωB97M-V": 0.61}, "agreement": "The slab's 5 methods with dispersion agree on the sign, and span 0.10 eV, or 19% of r²SCAN+rVV10's value."}, {"quantity": "reaction energy with all the products on the surface, from the reactants apart", "eV": {"r²SCAN+rVV10": -0.08, "HSE06-D3(BJ)": -0.14, "optB88-vdW": 0.02, "rev-vdW-DF2": 0.02, "ωB97M-V": -0.1}, "agreement": "The slab's 5 methods with dispersion lie on both sides of zero, and span 0.16 eV, about a value near zero."}], "notes": ["CCSD(T) on a cluster gave no energy for the surface before the step. Its T₁ diagnostic of 0.025 is too large for one reference to be trusted."], "states": [{"state": "the path's start", "is": "a minimum", "energy_eV": -0.45, "lengths_Å": {"H168–O141": 2.43, "Ru150–H167": 1.74, "H167–H168": 0.84, "Ru150–O141": 2.02}, "bonded_neighbours_Å": {"O141": "Si90 1.61, Ru150 2.02", "Ru150": "H167 1.74, H168 1.82, O141 2.02, C157 2.12, C152 2.12, C155 2.13, C156 2.13, C151 2.16", "H167": "H168 0.84, Ru150 1.74", "H168": "H167 0.84, Ru150 1.82"}, "bader_charges_e": {"O141": -1.49, "Ru150": 0.78, "H167": 0.02, "H168": -0.04, "sum over the atoms from the gas": -0.03}, "gap_eV": {"r²SCAN+rVV10": 2.35, "HSE06-D3(BJ)": 3.58}, "dipole_e_Å": -0.31, "other_bonds_since_the_reactants": "Ru150–H168 formed, and N96–Ru150 parted"}, {"state": "the saddle", "is": "a saddle", "energy_eV": 0.54, "lengths_Å": {"H168–O141": 1.22, "Ru150–H167": 1.75, "H167–H168": 1.11, "Ru150–O141": 2.16}, "angles_deg": {"H167–H168–O141": 154, "Ru150–O141–H168": 59, "H168–H167–Ru150": 77, "O141–Ru150–H167": 70}, "imaginary_wavenumber_per_cm": 1107, "bonded_neighbours_Å": {"O141": "H168 1.22, Si90 1.63, Ru150 2.16", "Ru150": "H167 1.75, H168 1.86, C156 2.10, C151 2.11, C157 2.11, C152 2.13, C155 2.17, O141 2.16", "H167": "Ru150 1.75", "H168": "O141 1.22, Ru150 1.86"}, "bader_charges_e": {"O141": -1.45, "Ru150": 0.65, "H167": -0.34, "H168": 0.42, "sum over the atoms from the gas": 0.08}, "gap_eV": {"r²SCAN+rVV10": 2.19, "HSE06-D3(BJ)": 3.44}, "dipole_e_Å": -0.54, "other_bonds_since_the_reactants": "N96–Ru150 parted"}, {"state": "the path's end", "is": "a minimum", "energy_eV": -0.08, "lengths_Å": {"H168–O141": 1.01, "Ru150–H167": 1.69, "H167–H168": 2.5, "Ru150–O141": 2.18}, "bonded_neighbours_Å": {"O141": "H168 1.01, Si90 1.67, Ru150 2.18", "Ru150": "H167 1.69, C151 2.10, C156 2.11, C157 2.11, C152 2.14, C155 2.19, O141 2.18", "H167": "Ru150 1.69", "H168": "O141 1.01"}, "bader_charges_e": {"O141": -1.47, "Ru150": 0.61, "H167": -0.42, "H168": 0.62, "sum over the atoms from the gas": 0.21}, "gap_eV": {"r²SCAN+rVV10": 2.08, "HSE06-D3(BJ)": 3.3}, "dipole_e_Å": -0.78, "other_bonds_since_the_reactants": "N96–Ru150 parted"}], "vibrations_at_its_top": {"method": "r²SCAN+rVV10, harmonic, with imaginary wavenumbers written as negative", "moving_atoms": "H2O", "zero_point_energy_less_the_reactants_eV": 0.08, "wavenumbers_per_cm": [1817, 1629, 1201, 946, 726, 404, 332, 289, -1078]}, "positions_Å": {"the saddle": "Si90 -2.69 7.82 13.01; O141 -2.22 8.69 14.31; Ru150 -1.79 7.58 16.12; H167 -0.30 8.22 15.44; H168 -1.07 8.55 14.71", "the path's end": "Si90 -2.69 7.80 12.99; O141 -2.06 8.68 14.25; Ru150 -1.43 7.46 15.94; C151 -1.32 7.20 18.02; C152 -2.65 7.67 17.68; C155 -3.27 6.69 16.85; C156 -2.29 5.66 16.61; C157 -1.11 5.95 17.37; H167 0.17 7.66 15.41; H168 -1.21 9.11 13.91"}}, {"sort": "transfer of its hydrogen to the fragment's EtCp", "equation": "Ru(EtCp)* + H₂ → RuH* + EtCpH", "reacting_bonds": {"where_the_product's_search_began": "at the grafted Ru, with the molecule's hydrogen going straight to the EtCp", "bonds_to_form": ["H168–C151", "Ru150–H167"], "bonds_to_break": ["H167–H168"], "bonds_free_to_break_or_stay": ["Ru150–C151", "Ru150–C152", "Ru150–C155", "Ru150–C156", "Ru150–C157"]}, "outcome": "No path for this step was found, so the barrier is unknown. The search ended thus: “The path has a hump, at which no saddle was found.” The product is the lowest that a separate search with the potential found, relaxed by DFT. The product has a lower form, which DFT relaxed from another start, and the way to it wasn't calculated. DFT relaxed another start at this site to a minimum with the by-product still adsorbed, and that gives the products on the surface. No way to it was joined.", "doubts": ["Some of these results are doubtful; see the notes after them."], "values": [{"quantity": "reaction energy with all the products on the surface, from the reactants apart", "eV": {"r²SCAN+rVV10": 0.09, "HSE06-D3(BJ)": 0.16, "optB88-vdW": 0.16, "rev-vdW-DF2": 0.13, "ωB97M-V": 0.31}, "agreement": "The slab's 5 methods with dispersion agree on the sign, and span 0.22 eV, about a value near zero."}, {"quantity": "reaction energy with the by-product in the gas, from the reactants apart", "eV": {"r²SCAN+rVV10": 3.61, "HSE06-D3(BJ)": 3.36, "optB88-vdW": 3.59, "rev-vdW-DF2": 3.61, "ωB97M-V": 3.29}, "agreement": "The slab's 5 methods with dispersion agree on the sign, and span 0.32 eV, or 9% of r²SCAN+rVV10's value."}, {"quantity": "the same, with the product in its settled form", "eV": {"r²SCAN+rVV10": 2.49, "HSE06-D3(BJ)": 2.3, "optB88-vdW": 2.77, "rev-vdW-DF2": 2.81, "ωB97M-V": 2.47}, "agreement": "The slab's 5 methods with dispersion agree on the sign, and span 0.51 eV, or 20% of r²SCAN+rVV10's value."}, {"quantity": "desorption energy of the by-product, which includes the surface's relaxation afterwards, with no barrier searched for", "eV": {"r²SCAN+rVV10": 3.52, "HSE06-D3(BJ)": 3.2, "optB88-vdW": 3.42, "rev-vdW-DF2": 3.48, "ωB97M-V": 2.98}, "agreement": "The slab's 5 methods with dispersion agree on the sign, and span 0.54 eV, or 15% of r²SCAN+rVV10's value."}], "states": [{"state": "the surface after the step", "is": "a minimum", "lengths_Å": {"Ru150–H167": 1.55}, "bonded_neighbours_Å": {"Ru150": "H167 1.55, O141 2.05, N96 2.13, Si90 2.59", "H167": "Ru150 1.55"}, "bader_charges_e": {"Ru150": 0.65, "H167": -0.16}, "gap_eV": {"r²SCAN+rVV10": 1.68, "HSE06-D3(BJ)": 3.09}, "band_edges_from_the_vacuum_eV": {"r²SCAN+rVV10": {"highest_filled": -4.73, "lowest_empty": -3.05}, "HSE06-D3(BJ)": {"highest_filled": -5.61, "lowest_empty": -2.52}}, "dipole_e_Å": -0.97}, {"state": "the settled product", "bonded_neighbours_Å": {"Ru150": "H167 1.62, O141 1.94, O134 2.19, N97 2.30", "H167": "Ru150 1.62"}, "bader_charges_e": {"Ru150": 0.8, "H167": -0.29}, "moments_muB": {"cell": 2.0, "Ru150": 1.75, "O141": 0.12}, "gap_eV": {"r²SCAN+rVV10": 1.32, "HSE06-D3(BJ)": 2.73}, "dipole_e_Å": -1.37}, {"state": "the products together on the surface", "bonded_neighbours_Å": {"Ru150": "H167 1.54, C155 2.09, C156 2.11, C152 2.17, C157 2.19, O141 2.10, N96 2.38", "C151": "H168 1.09, H158 1.10, C157 1.52, C152 1.52", "C152": "C155 1.42, C153 1.49, C151 1.52, Ru150 2.17", "C155": "H164 1.08, C152 1.42, C156 1.45, Ru150 2.09", "C156": "H165 1.08, C157 1.41, C155 1.45, Ru150 2.11", "C157": "H166 1.08, C156 1.41, C151 1.52, Ru150 2.19", "H167": "Ru150 1.54", "H168": "C151 1.09"}, "bader_charges_e": {"Ru150": 0.79, "C151": 0.07, "C152": -0.06, "C155": -0.14, "C156": -0.12, "C157": -0.08, "H167": -0.07, "H168": 0.0}, "gap_eV": {"r²SCAN+rVV10": 2.02, "HSE06-D3(BJ)": 3.32}, "dipole_e_Å": -0.73}], "notes_on_the_results": {"doubts": ["The single point of the surface after the step has a force of 0.47 eV/Å, where the run that made its structure had 0.02."]}}], "rates": {"about": "Rates are by transition-state theory, from each named method's energies on r²SCAN+rVV10's structures, with a value for each temperature. The spread is the range of the methods' logarithms. rev-vdW-DF2 and optB88-vdW are close kin, so their agreement shows little. Gases are ideal, with their translation, rigid rotation, symmetry number and spin. Calculated vibrations are r²SCAN+rVV10's harmonic ones, of the whole molecule and of the surface's light atoms that it engages. A small imaginary one counts as real, and any under 50 cm⁻¹ is raised to that. Estimated vibrations come from a rule of ours, which turns a gas's rigid motions into soft vibrations and is fitted to calculated ones, so their prefactors are only typical ones. On 919 calculated states, most of them outside that fit, it misses the free energy's thermal part by 12% on average (about 13-fold in a rate at 280 °C), and by far more with bulky ligands, so it's shifted to match a like calculated state where there is one. Every site is taken to cover 0.2 nm², to match the calculated one, to ignore its neighbours and to trap each molecule that strikes it while it's empty. Desorption follows from that by detailed balance. “At once” marks a constant over kT/h, about 10¹³ s⁻¹, where this theory fails and no spread is given. A reaction's rate is how fast an unreacted site is converted for good, if that were its only reaction. A product can fall back until its by-product leaves, or until a further step uses it up, which is assumed to take a second. Only the time that a site spends unreacted is counted, so a rate can exceed that step's. The rate includes the wait for a molecule, so it can't exceed the collisions, and methods that all reach that limit may still differ on the barrier. Tunnelling, other conformers and a weakly bound molecule's free gliding are left out, so the spread isn't the whole error. These are single steps on an ideal face, and not rates of growth.", "celsius": [150, 250, 350, 450], "gas_pressure_Pa": 10, "log10_collisions_with_a_site_per_second": [5.3, 5.2, 5.2, 5.1], "the_whole_molecule": {"vibrations": "calculated", "entropy_of_adsorption_J_per_mol_K_at_250_C_and_1_bar": -117, "desorption": {"log10_prefactor_per_second_at_250_C": 15.1, "arrhenius_activation_energy_eV_at_250_C": {"r²SCAN+rVV10": 0.35, "rev-vdW-DF2": 0.32, "optB88-vdW": 0.32, "HSE06-D3(BJ)": 0.38, "ωB97M-V": 0.31}, "log10_rate_constant_per_second": {"r²SCAN+rVV10": [10.9, 11.8, 12.3, 12.7], "rev-vdW-DF2": [11.4, 12.1, 12.6, 12.9], "optB88-vdW": [11.3, 12.0, 12.5, 12.9], "HSE06-D3(BJ)": [10.6, 11.5, 12.1, 12.5], "ωB97M-V": [11.4, 12.1, 12.6, 12.9], "spread": [0.8, 0.6, 0.5, 0.4]}}, "log10_share_of_sites_taken_if_it_did_not_react": {"r²SCAN+rVV10": [-5.7, -6.5, -7.1, -7.5], "rev-vdW-DF2": [-6.1, -6.9, -7.4, -7.8], "optB88-vdW": [-6.1, -6.8, -7.4, -7.7], "HSE06-D3(BJ)": [-5.4, -6.3, -6.9, -7.3], "ωB97M-V": [-6.1, -6.9, -7.4, -7.8], "spread": [0.7, 0.6, 0.5, 0.5]}}, "reactions": [{"equation": "Ru(EtCp)* + H₂ → RuH(EtCp)* + H*, with that H on an atom that held the fragment", "note": "By r²SCAN+rVV10 at 150 °C its product mostly falls back, so its rate rests on the assumed further step, and would be higher if that is quicker.", "vibrations": "calculated", "over_its_transition_state_from_the_bound_molecule": {"log10_prefactor_per_second_at_250_C": 12.7, "arrhenius_activation_energy_eV_at_250_C": {"r²SCAN+rVV10": 0.93, "rev-vdW-DF2": 0.98, "optB88-vdW": 1.0, "HSE06-D3(BJ)": 0.96, "ωB97M-V": 0.97}, "log10_rate_constant_per_second": {"r²SCAN+rVV10": [1.6, 3.8, 5.2, 6.2], "rev-vdW-DF2": [1.1, 3.3, 4.8, 5.9], "optB88-vdW": [0.8, 3.1, 4.6, 5.7], "HSE06-D3(BJ)": [1.3, 3.4, 4.9, 6.0], "ωB97M-V": [1.2, 3.4, 4.9, 6.0], "spread": [0.8, 0.7, 0.6, 0.5]}}, "log10_reverse_rate_constant_per_second": {"r²SCAN+rVV10": [7.5, 8.7, 9.5, 10.1], "rev-vdW-DF2": [7.7, 8.9, 9.6, 10.2], "optB88-vdW": [7.5, 8.7, 9.5, 10.1], "HSE06-D3(BJ)": [6.7, 8.0, 9.0, 9.6], "ωB97M-V": [6.4, 7.8, 8.7, 9.4], "spread": [1.3, 1.1, 0.9, 0.8]}, "log10_rate_of_first_reaching_its_product_per_site_per_second": {"r²SCAN+rVV10": [-4.1, -2.8, -1.9, -1.3], "rev-vdW-DF2": [-5.0, -3.6, -2.6, -1.9], "optB88-vdW": [-5.3, -3.8, -2.7, -2.0], "HSE06-D3(BJ)": [-4.1, -2.8, -2.0, -1.3], "ωB97M-V": [-4.9, -3.5, -2.5, -1.8], "spread": [1.2, 1.0, 0.8, 0.7]}, "log10_rate_per_site_per_second_if_it_were_the_only_reaction": {"r²SCAN+rVV10": [-11.6, -11.5, -11.4, -11.4], "rev-vdW-DF2": [-12.8, -12.4, -12.2, -12.1], "optB88-vdW": [-12.8, -12.4, -12.2, -12.1], "HSE06-D3(BJ)": [-10.9, -10.9, -10.9, -11.0], "ωB97M-V": [-11.3, -11.3, -11.3, -11.2], "spread": [1.9, 1.5, 1.3, 1.1]}}, {"equation": "Ru(EtCp)* + H₂ → RuH* + EtCpH", "note": "No path was found, so it has no rate."}]}, "notes_on_the_results": {"doubts": ["The crystal's own narrow channels run straight through the slab, to its held back. Its lowest empty level lies at its back.", "The face has rearranged under the bound molecule, in that 1 of its Ru–N bonds parted. The binding includes that, and no barrier to it was searched for."]}, "run_times": ["r²SCAN+rVV10 relaxation, with the learned potential PET-MAD choosing the steps, 13 runs (151 to 168 atoms): 52 to 344 s each on 16 vCPUs (AMD EPYC, Intel Xeon).", "r²SCAN+rVV10 single point, with a search for lower electronic states, 20 runs (151 to 168 atoms): 106 to 548 s each on 16 vCPUs (AMD EPYC, Intel Xeon).", "r²SCAN+rVV10 relaxation of a molecule in the DFT code, with the learned potential PET-MAD choosing the steps, 2 runs (2 to 17 atoms): 13 to 166 s each on 8 vCPUs (AMD EPYC, Intel Xeon).", "r²SCAN+rVV10 single point of a molecule in the DFT code, with a search for lower electronic states, 2 runs (2 to 17 atoms): 18 to 376 s each on 8 vCPUs (AMD EPYC, Intel Xeon).", "search for the step's paths with the learned potential PET-MAD and D3(BJ), 2 runs (168 atoms): 5,077 to 6,887 s each on 16 vCPUs (Intel Xeon).", "first guesses at the step's saddles with the learned potential PET-MAD and D3(BJ), 2 runs (168 atoms): 611 to 624 s each on 16 vCPUs (AMD EPYC).", "searches for saddles and their ends with a learned potential, and not DFT, 5 runs (168 atoms): 25 to 643 s each on one shared H100.", "turning groups about their bonds, with no energies: 3 s on 4 vCPUs (Intel Xeon).", "checks of the proposed structures with the learned potential PET-MAD and D3(BJ) (168 atoms): 643 s on 8 vCPUs (Intel Xeon).", "r²SCAN+rVV10 search for saddles and their ends in the DFT code, with the learned potential PET-MAD choosing the steps, 3 runs (168 atoms): 540 to 5,141 s each on 32 vCPUs (AMD EPYC, Intel Xeon).", "anneals by molecular dynamics, and relaxations with a learned potential, and not DFT, 3 runs (151 to 168 atoms): 48 to 93 s each on one shared H100.", "rev-vdW-DF2 single point of a molecule in the DFT code, with a search for lower electronic states, 2 runs (2 to 17 atoms): 10 to 23 s each on 8 vCPUs (AMD EPYC).", "optB88-vdW single point of a molecule in the DFT code, with a search for lower electronic states, 2 runs (2 to 17 atoms): 10 to 24 s each on 8 vCPUs (AMD EPYC).", "HSE06-D3(BJ) single point of a molecule in the DFT code, with a search for lower electronic states, 2 runs (2 to 17 atoms): 9 to 384 s each on 8 vCPUs (AMD EPYC, Intel Xeon).", "ωB97M-V single point of a molecule in the DFT code, with a search for lower electronic states, 2 runs (2 to 17 atoms): 25 to 579 s each on 8 vCPUs (AMD EPYC, Intel Xeon).", "rev-vdW-DF2 single point, with a search for lower electronic states, 6 runs (151 to 168 atoms): 50 to 358 s each on 16 vCPUs (AMD EPYC, Intel Xeon).", "optB88-vdW single point, with a search for lower electronic states, 6 runs (151 to 168 atoms): 54 to 413 s each on 16 vCPUs (AMD EPYC, Intel Xeon).", "HSE06-D3(BJ) single point, with a search for lower electronic states, 6 runs (151 to 168 atoms): 243 to 1,872 s each on 16 vCPUs (AMD EPYC, Intel Xeon).", "ωB97M-V single point, with a search for lower electronic states, 4 runs (151 to 168 atoms): 1,678 to 5,766 s each on 16 vCPUs (AMD EPYC, Intel Xeon).", "rev-vdW-DF2 single points on 3 structures in the DFT code, with a search for lower electronic states, 2 runs (168 atoms): 240 to 505 s each on 16 vCPUs (Intel Xeon).", "optB88-vdW single points on 3 structures in the DFT code, with a search for lower electronic states, 2 runs (168 atoms): 137 to 223 s each on 16 vCPUs (AMD EPYC, Intel Xeon).", "HSE06-D3(BJ) single points on 3 structures in the DFT code, with a search for lower electronic states, 2 runs (168 atoms): 2,052 to 2,480 s each on 16 vCPUs (Intel Xeon).", "a run of the DFT code that needed more memory, 3 runs (151 to 168 atoms): 777 to 3,577 s each on 16 vCPUs (AMD EPYC, Intel Xeon).", "ωB97M-V single points on 3 structures in the DFT code, with a search for lower electronic states (168 atoms): 3,719 s on 32 vCPUs (Intel Xeon).", "search for the lowest product with the learned potential PET-MAD and D3(BJ) (168 atoms): 373 s on 16 vCPUs (Intel Xeon).", "r²SCAN+rVV10 search near a path's top in the DFT code, with the learned potential PET-MAD choosing the steps (168 atoms): 1,200 s on 16 vCPUs (Intel Xeon).", "ωB97M-V single point, with a search for lower electronic states, 2 runs (151 atoms): 1,022 to 6,314 s each on 32 vCPUs (AMD EPYC, Intel Xeon).", "ωB97M-V single points on 3 structures in the DFT code, with a search for lower electronic states (168 atoms): 6,095 s on 16 vCPUs (AMD EPYC).", "r²SCAN+rVV10 force constants by finite differences in the DFT code, 10 runs (166 to 168 atoms): 214 to 1,252 s each on 16 vCPUs (AMD EPYC, Intel Xeon).", "r²SCAN+rVV10 force constants by finite differences in the DFT code (2 atoms): 25 s on 8 vCPUs (AMD EPYC).", "single points of a molecule or a capped cluster in HSE06-D3(BJ), ωB97M-V, r²SCAN+rVV10, in a triple-zeta basis, in the DFT code, 5 runs (2 to 26 atoms): 5 to 159 s each on 8 vCPUs (AMD EPYC).", "CCSD(T) of a molecule or a capped cluster in a triple-zeta basis, with MP2 in a quadruple-zeta one, in the DFT code, 4 runs (24 to 26 atoms): 231 to 1,098 s each on 32 vCPUs (AMD EPYC, Intel Xeon).", "CCSD(T) of a molecule or a capped cluster in a triple-zeta basis, with MP2 in a quadruple-zeta one, in the DFT code (2 atoms): 5 s on 8 vCPUs (AMD EPYC)."]}